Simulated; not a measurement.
{"formula": "Sc5ZrIn4", "space_group": "Pmmm", "property": "magnetic ground state among collinear orders", "method": {"name": "r²SCAN", "program": "dft", "known_error": "On metals with no moment on V to Ni or in an f shell in our tests, it told rightly whether a magnet has a net moment or is an antiferromagnet in 4 of 7, gave moments to 7 of 18 that have no magnetic order, and made weak magnets' moments several times too large. Its competing phases and elements may have used any of our builds. Put on one zero, their energies agreed within 0.13 meV per atom in nine of ten, but about one magnetic run in fifty ended in another state."}, "notes": ["The moments are spins alone, and a site's is that within a sphere whose radius is about 0.4 of its atom's shortest bond.", "A label such as Sc1 counts that element's sites, in the structure's order.", "The polarisation is averaged over about 0.1 eV.", "r²SCAN can give a metal moments that are too large, or that the real one lacks, and can choose the wrong order."], "caution": "Some of these results are doubtful; see the notes after them.", "structure": {"cell": {"a": 3.218, "b": 4.284, "c": 16.411}, "sites": [["Sc", "1a", 0, 0, 0], ["Sc", "2q", 0, 0, 0.1959], ["Sc", "2q", 0, 0, 0.3951], ["Zr", "1h", 0.5, 0.5, 0.5], ["In", "2t", 0.5, 0.5, 0.0974], ["In", "2t", 0.5, 0.5, 0.3012]], "relaxed_in": "r²SCAN", "starting_structure": "a calculated one from the Alexandria database"}, "values": {"magnetic_order": "ferrimagnetic", "kind_of_order_is_decided_in_this_method": false, "net_moment_μB_per_formula_unit": 1.43, "magnetisation_T": 0.074, "site_moments_μB": {"Sc1": 0.25, "Sc2": 0.34, "Sc3": [0.34, -0.24], "Zr": 0.06}, "spin_polarisation_at_fermi_level_percent": 23, "list_of_orders": [{"order": "the ground state's order (spins opposed in none of the Sc1–Sc2 pairs at 3.21 Å, half of the Sc2–Sc3 pairs at 3.27 Å and all of the Sc3–Sc3 pairs at 3.44 Å)", "energy_meV_per_magnetic_atom": -2.8}, {"order": "spins opposed in half of the Sc1–Sc2 pairs at 3.21 Å, none of the Sc2–Sc3 pairs at 3.27 Å and all of the Sc3–Sc3 pairs at 3.44 Å", "energy_meV_per_magnetic_atom": -1.9}, {"order": "parallel spins (0.3 μB on Zr)", "energy_meV_per_magnetic_atom": 0}]}, "ground_state": {"method": "r²SCAN", "program": "dft", "energy_above_hull_meV_per_atom": 70}, "notes_on_the_results": {"notes": ["By their coarse meshes of k-points, the list's energies can be several meV off.", "The magnetic order is undecided, since the lowest states are too close to rank with confidence. One of them has a net moment of 0.8 μB per formula unit, and the values are for another. Spins are parallel out to 3.22 Å, and opposed in half of the Sc2–Sc3 pairs at 3.27 Å and in all of the Sc3–Sc3 pairs at 3.44 Å.", "This is the lowest state found from 41 collinear starts. The list's distances and energies, per Sc, are from rougher runs with fewer k-points, on the structure relaxed from parallel spins. With the full k-points, and relaxed only where that promised a gain, this state lies 2.9 meV per Sc below parallel spins. Relaxing this order promised next to no gain, so its structure is the one to which the parallel start relaxed. The list leaves out further states, from 0.0 up."]}}